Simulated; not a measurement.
{"formula": "Rh5Pt4Ga4", "space_group": "I4/m", "property": "orbital make-up of the electronic states", "method": {"name": "r²SCAN, with Löwdin's projections of the states", "program": "our DFT code", "known_error": "In our tests on 61 crystals, our DFT code and VASP agreed within 0.05 eV on a centre and 1 point on a share nine times in ten, but another choice of orbitals often changes a share by 10 to 60% of itself, and typically moves a centre by 0.1 eV, or by 0.3 for an early metal's d and 0.7 for a metal's p."}, "notes": ["Our DFT code projects the states on free atoms' orbitals, made orthogonal by Löwdin's method, and our own script averages over energy, so counts and shares are approximate.", "A shell's centre is the mean energy of the middle 80% of its filled states, over all its element's atoms, and its marks are the means around their 10% and 90% points. Its count includes its share of the bonds, so a formally empty shell has one too.", "Energies are from the Fermi level, and states are counted down to −12 eV, or −17 for Ga 4s and Ga 4p. A shell may have gaps between its marks, so its centre is a mean and needn't be a level. Weight in a distant band can pull a mark far out, and the centre too.", "Densities of states are of both spins, and are converged to about 5%, except beside narrow peaks and in dips. Those at the Fermi level are averaged over about 0.1 eV, so beside a steep edge they take in its tail.", "The rest of the states lies in shells that aren't named, such as most elements' outer s, or in no orbital, as between the atoms. Most metals' empty p shells aren't projected on, so their neighbours' counts and shares take in part of that weight.", "These states are calculated without spin–orbit coupling, which would split Pt 5d."], "structure": {"cell": {"a": 9.554, "c": 4.071}, "sites": [["Rh", "2a", 0, 0, 0], ["Rh", "8h", 0.3208, 0.4065, 0], ["Pt", "8h", 0.106, 0.6088, 0], ["Ga", "8h", 0.1147, 0.2341, 0]], "relaxed_in": "r²SCAN", "starting_structure": "a calculated one from the Alexandria database"}, "values": {"filled_shells": {"Rh 4d": {"electrons_per_atom": 8.3, "centre_eV": -2.51, "lower_mark_eV": -4.9, "upper_mark_eV": -0.6}, "Pt 5d": {"electrons_per_atom": 9.0, "centre_eV": -3.39, "lower_mark_eV": -5.7, "upper_mark_eV": -1.1}, "Ga 4s": {"electrons_per_atom": 1.1, "centre_eV": -7.56, "lower_mark_eV": -9.5, "upper_mark_eV": -2.6}, "Ga 4p": {"electrons_per_atom": 2.1, "centre_eV": -4.3, "lower_mark_eV": -7.3, "upper_mark_eV": -1.4}}, "states_at_the_fermi_level_per_eV_per_atom": 0.82, "mean_states_per_eV_per_atom_in_ranges_from_the_fermi_level": {"−1.5 to 0 eV": 1.07, "−0.3 to 0 eV": 0.84, "0 to 0.3 eV": 0.64, "0 to 1.5 eV": 0.42}, "shares_at_the_fermi_level_percent": {"Rh 4d": 66, "Pt 5d": 23, "Ga 4p": 5, "Ga 4s": 2, "the rest": 4}, "states_at_the_fermi_level_per_eV_per_atom_of_its_element": {"Rh 4d": 1.41, "Pt 5d": 0.63, "Ga 4s": 0.055, "Ga 4p": 0.13}}, "ground_state": {"method": "r²SCAN", "program": "our DFT code", "energy_above_hull_meV_per_atom": 35, "magnetic_order": "none"}, "notes_on_the_results": {"notes": ["Within 1.5 eV of the Fermi level the density of states, per eV and atom and averaged over about 0.1 eV, is highest (1.50) at −1.45 eV. Within 1.5 eV of the Fermi level it is lowest (0.27) at the upper end of that range."]}, "run_times": {"this_property": ["Our DFT code, r²SCAN single point with density of states (13 atoms, 10×10×10 k-mesh, 18×18×18 k-mesh for the density of states): 2.2 min on 16 vCPUs (Intel Xeon)."]}}